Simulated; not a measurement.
{"formula": "SrPdIrO6", "space_group": "P-31c", "property": "Mössbauer parameters", "of": {"nucleus": "193Ir"}, "method": {"name": "r²SCAN", "program": "dft", "known_error": "These runs use the DFT code's usual PAW data, as the ground state did."}, "notes": ["The hyperfine field rests on the calculated magnetic order, leaves out its orbital and dipolar parts, which can be as large, and isn't given as a value. It has hardly been tested at this nucleus, and may be several times off.", "Spin–orbit coupling is left out, which can move the gradients at and beside Ir. In our tests it moved some heavy elements' by next to nothing, and Bi's in Bi₂Se₃ by over half.", "The gradients are those of the magnetic state, whose order, uneven filling of the orbitals or slight distortion can give a site a gradient or an asymmetry that the structure's symmetry forbids.", "The gradient at Ir depends on how its open d shell is filled, which spin–orbit coupling, left out here, can change. In our tests on four salts of Fe with nearly degenerate d orbitals, the splittings were mostly 1.6 to 3 times too large.", "The remaining notes are on the crystal's structure and ground state.", "The magnetic orders were compared without spin–orbit coupling, which is strong on Ir, and can change which is lowest.", "r²SCAN can choose the wrong magnetic order, or give one to a crystal that really has none."], "caution": "The crystal's structure or ground state is in some doubt; see the notes after the results.", "structure": {"cell": {"a": 5.199, "c": 10.728}, "sites": [["Sr", "2b", 0, 0, 0], ["Pd", "2c", "1/3", "2/3", 0.25], ["Ir", "2d", "2/3", "1/3", 0.25], ["O", "12i", 0.0093, 0.3746, 0.6504]], "relaxed_in": "r²SCAN", "starting_structure": "a calculated one from the Alexandria database"}, "values": {"sites": {"Ir": {"isomer_shift_mm_per_s": 0.85, "quadrupole_splitting_mm_per_s": 1.54, "Vzz_1e21_V_per_m2": 9.98, "asymmetry": 0, "Vzz_axis": "along c", "contact_hyperfine_field_T": null}}}, "ground_state": {"method": "r²SCAN", "program": "dft", "energy_above_hull_meV_per_atom": 0, "magnetic_order": "antiferromagnetic"}, "notes_on_the_results": {"notes": ["The parameters are for atoms at rest. Velocities are for the γ ray of 73 keV. The splitting has the sign of eQVzz, for the ground level's tabulated quadrupole moment Q of +751 mb (Stone, IAEA, INDC(NDS)-0833, 2021).", "At Ir the calculation gives a contact hyperfine field of size 83.0 T.", "By Löwdin's projections in the DFT code, Ir's d orbitals hold 6.57 electrons, and dxy + dx²−y² − (dxz + dyz)/2 − dz² is +0.01, with z along the axis of Vzz. These counts move charge from anions to cations, so they compare only between sites with like neighbours, and to about 0.03 electron. A positive imbalance makes Vzz more positive, but uneven p orbitals, which aren't counted, often outweigh it.", "The isomer shift is against Ir metal, from the density at the nucleus by a straight line that is fitted to the measured shifts of 7 sites. So few sites make the known error itself unsure, and five of them are complex ions, which we calculated in salts of our own choice.", "The remaining notes are on the crystal's structure and ground state.", "Without a U, the gap in r²SCAN of a compound with moments on an open d shell can be several times too narrow."]}, "run_times": {"this_property": ["r²SCAN single point with electric field gradients (18 atoms, 196 k-points, spin-polarised): 2.5 min on 4 vCPUs (Intel Xeon).", "r²SCAN single point (18 atoms, 196 k-points, spin-polarised): 25 s on 16 vCPUs (AMD EPYC).", "Together these used 17 vCPU-minutes."]}}